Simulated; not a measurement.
{"formula": "MgSiN2", "space_group": "Pna2_1", "property": "point defect", "of": {"defect": "C on N's site", "site": ["N", "4a", 0.1094, 0.1557, 0.423]}, "method": {"name": "r²SCAN supercell at one k-point, searched from several starting structures in PBEsol, corrected for its size, and set against HSE06's band edges", "program": "VASP 6.6.1, with our DFT code for the band edges and the permittivity, and pydefect 0.10.1 for the correction", "known_error": "Twenty-four acceptors' levels were 0.26 eV from measured ones on average, and mostly too deep; formation energies were 0.5 eV off for Schottky and Frenkel pairs, nearly all in halides, and a like calculation of neutral oxygen vacancies was 0.8 eV off."}, "notes": ["Each charge's spin was chosen in PBEsol, at a k-point that splits degenerate levels, so a higher one may be the true one. Only the nearest neighbours are listed, so longer bonds may be left out. HSE06 often makes so wide a gap too narrow, by a few tenths of an eV or, in the widest, by over 2 eV, so levels may lie further from one edge or both than is given, and one just inside the true gap may be missed. The edges' error also passes into the formation energies of charged states, and of those with a shallow or localised carrier.", "The remaining notes are on the crystal's structure and ground state.", "The gap in r²SCAN is typically 20 to 30% too narrow, by our tests."], "caution": "The crystal's structure or ground state is in some doubt; see the notes after the results.", "values": {"host_band_gap_eV": 5.53, "stable_charges": [1, 0, -1], "transition_levels": [{"charges": "+1/0", "above_valence_band_eV": 0.87, "below_conduction_band_eV": 4.66}, {"charges": "0/-1", "above_valence_band_eV": 2.09, "below_conduction_band_eV": 3.44}], "formation_energy_with_fermi_level_at_valence_band_top_eV": {"+1": 0.99, "0": 1.86, "-1": 3.96}, "formation_energy_with_fermi_level_in_mid_gap_eV": 1.19, "growth_for_these_energies": {"favours_the_defect": "most", "chemical_potentials_from_elements_at_0_K_eV": {"C": 0.0, "N": -2.44}, "in_equilibrium_with": ["elemental C", "solid SiC from the Materials Project", "solid Mg₂Si from the Materials Project"]}, "unpaired_electrons": {"+1": 2, "0": 1, "-1": 0}, "capture_of_a_carrier": {"charge_before": 0, "captures": "electron", "zero_phonon_line_eV": 3.44, "relaxation_energy_eV": 0.72, "mean_phonon_energy_meV": 83, "huang_rhys_factor": 8.7, "classical_barrier_to_nonradiative_capture_eV": 2.56, "emission_peak_if_radiative_eV": 2.72, "emission_width_at_300_K_eV": 0.6}}, "structure": {"cell": {"a": 5.271, "b": 6.454, "c": 4.985}, "sites": [["Mg", "4a", 0.0846, 0.1228, 0], ["Si", "4a", 0.0701, 0.6255, 0.0124], ["N", "4a", 0.0484, 0.5953, 0.3594], ["N", "4a", 0.1094, 0.1557, 0.423]], "relaxed_in": "r²SCAN", "starting_structure": "a calculated one from the Materials Project"}, "ground_state": {"method": "r²SCAN", "program": "our DFT code", "energy_above_hull_meV_per_atom": 0, "magnetic_order": "none"}, "notes_on_the_results": {"notes": ["Charges from +1 to −1 were calculated, in a supercell of 64 atoms whose images lie 9.7 Å apart. There, at one mean-value k-point, away from Γ, VASP relaxed eight defect structures with PBEsol, and then, with r²SCAN, the best at each charge that the defect held. A relaxation stops, often at its first step in the second functional, once it is predicted to gain under 4 meV more in the first or 8 meV in the second, and that gain is counted. One that runs out of steps may have up to 50 meV left. The size correction (after Kumagai and Oba) uses a static permittivity of 7.5 to 9.3 by axis. Of two sites it is on the one that is lowest at a charge of −1, by 0.32 eV in PBEsol. Its other charges were started only there, and on another site its levels may differ.", "Aligned by the mean electrostatic potential, HSE06's valence-band top lies 0.67 eV below r²SCAN's, and its conduction-band bottom 0.09 eV above r²SCAN's, whose gap is 4.78 eV with the supercell's settings. Unless it is said below, a deep level stays put while those edges move, so its depth changes by that edge's shift.", "At a charge of −1, it has 2 Si at 1.78 Å and 2 Mg at 2.09 to 2.13 Å, where N had 2 Si at 1.76 Å and 2 Mg at 2.11 Å. At a charge of 0, with one unpaired electron and 59% of the atoms' spin on one C, it has 2 Si at 1.82 Å and 2 Mg at 2.15 to 2.23 Å, where N had 2 Si at 1.76 Å and 2 Mg at 2.11 Å. At a charge of +1, with two unpaired electrons and 56% of the atoms' spin on one C, it has 2 Si at 1.86 Å and 2 Mg at 2.30 to 2.36 Å, where N had 2 Si at 1.76 Å and 2 Mg at 2.11 Å.", "At a charge of 0 the defect can capture an electron from the conduction-band bottom, which frees 3.44 eV. The atoms then move, by 1.1 amu^½ Å in mass-weighted distance, and give 0.72 eV to phonons, so the emission peaks at 2.72 eV. Of that relaxation, 0.28 eV is the correction for the cell's size, mostly for the ions' polarisation beyond it. The motion and its forces are only those within the cell. By the forces that set off that motion, the phonons' mean energy is 83 meV, and so the Huang–Rhys factor is 8.7. That makes the band 0.57 eV wide at half its height in the cold, and 0.60 eV at 300 K. The two states' parabolas cross 2.6 eV up, which is the classical barrier to capture without light. Any error in HSE06's gap passes into these energies. Stiff modes rule the phonons' mean energy, so the Huang–Rhys factor is a lower bound. In our tests in GaN, this method's emission peaks were 0.15 to 0.9 eV too low.", "N₂ is taken as no richer than at 1000 K and 1 bar, and all else is at 0 K. With the Fermi level less than 1.58 eV below the conduction-band bottom its energy is below zero, so it would form until it had pushed the Fermi level back.", "The remaining notes are on the crystal's structure and ground state.", "Learned potentials relaxed some other structures of this formula and put them higher, and DFT didn't calculate them, so one may still be lower."]}, "run_times": {"this_property": ["Our DFT code, r²SCAN single point (16 atoms, 72 k-points): 8 s on 4 vCPUs (Intel Xeon).", "Our DFT code, HSE06 single point with band energies (16 atoms, 36 k-points, bands at 1 k-point): 19 s on 16 vCPUs (AMD EPYC).", "Our DFT code, r²SCAN single point with band energies (16 atoms, 108 k-points, bands at 4 k-points): 9 s on 4 vCPUs (AMD EPYC).", "Our DFT code, r²SCAN DFPT Γ-point phonons, permittivity and Born charges with their ground state (16 atoms, 72 k-points, 288-point k-mesh for the field's response in a reduced basis): 4.5 min on 16 vCPUs (AMD EPYC).", "pydefect, finite-size charge corrections, 10 runs: 2 to 3 s each on 4 vCPUs, summing to 21 s.", "Its runs, timed or not, include those on the perfect crystal, and any on an element, but not those behind its hull of competing phases."]}}